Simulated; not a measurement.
{"formula": "Bi4In2S9", "space_group": "P-3c1", "property": "point defect", "of": {"defect": "Mg on In's site"}, "method": {"name": "DD-RSH-CAM supercell at one k-point, with the atoms held where r²SCAN+rVV10 left them after a search in PBEsol, and corrected for its size", "program": "VASP 6.6.1, with our DFT code for the band gap and the permittivities, and pydefect 0.10.1 for the correction", "known_error": "Four deep acceptors' levels were 0.4 to 1.2 eV deeper than measured."}, "notes": ["Charges from +1 to −1 were calculated, in a supercell of 90 atoms whose images lie 11.9 Å apart. There, at one mean-value k-point, away from Γ, VASP relaxed ten defect structures with PBEsol, and then, with r²SCAN+rVV10, the best at each charge that the defect held. A relaxation stops, often at its first step in the second functional, once it is predicted to gain under 4 meV more in the first or 8 meV in the second, and that gain is counted. One that runs out of steps may have up to 50 meV left. The size correction (after Kumagai and Oba) uses a static permittivity of 36 to 42 by axis.", "This Mg has no valence electron left to give once the defect's charge is −1, so at +1 the further holes are on the host's atoms. Only the nearest neighbours are listed, so longer bonds may be left out.", "The remaining notes are on the crystal's structure and ground state.", "The ground state's band edges weren't searched for again with spin–orbit coupling, so its gap with that may be too wide. The ground state's two gaps alone don't show whether spin–orbit coupling has inverted the bands.", "Without spin–orbit coupling, the gap in r²SCAN+rVV10 of a compound of Pb, Bi or Po can be far wider than the real one, as it is in PbTe and Bi₂Te₃.", "With spin–orbit coupling a gap in r²SCAN+rVV10 is usually too narrow, unless the bands are inverted, so it needn't be nearer the real one than the gap without."], "caution": "Some of these results are doubtful; see the notes after them.", "structure": {"cell": {"a": 6.896, "c": 18.559}, "sites": [["Bi", "4d", "1/3", "2/3", 0.02], ["Bi", "4d", "1/3", "2/3", 0.3137], ["In", "4c", 0, 0, 0.1509], ["S", "6f", 0.2833, 0, 0.25], ["S", "12g", 0.0316, 0.348, 0.9142]], "relaxed_in": "r²SCAN+rVV10", "starting_structure": "a calculated one from the Alexandria database"}, "values": {"host_band_gap_eV": 1.24, "stable_charges": [1, 0, -1], "transition_levels": [{"charges": "+1/0", "above_valence_band_eV": null, "below_conduction_band_eV": null}, {"charges": "0/-1", "above_valence_band_eV": null, "below_conduction_band_eV": null}]}, "ground_state": {"method": "r²SCAN+rVV10", "program": "our DFT code", "energy_above_hull_meV_per_atom": 69, "magnetic_order": "none"}, "notes_on_the_results": {"notes": ["VASP then ran DD-RSH-CAM on three of the defect's structures and on the perfect cell, with the atoms held. Those are the states that were stable in r²SCAN or might become so, and the hybrid hasn't tested any other charge. The valence-band top is the perfect cell's highest level, moved by r²SCAN's step from its k-point to the true top, and the gap of 1.2 eV is DD-RSH-CAM's by our DFT code. These values leave out spin–orbit coupling, which narrows the ground state's gap by 0.34 eV. DD-RSH-CAM's share of exact exchange falls from 100% at short range to 10% at long range, which is the inverse of the crystal's electronic permittivity, and is half way between at 0.4 Å.", "A carrier is widely spread in the hybrid. In so small a cell its exchange with itself and the size correction then make its level too deep, so that isn't settled. In our tests such acceptors came out 0.15 to 0.35 eV deeper than measured.", "As the Fermi level rises through the gap, the defect's charge goes from +1 to 0, then −1. (+1/0) isn't settled, and came out 0.01 eV above the valence-band top and 1.23 eV below the conduction-band bottom. (0/−1) isn't settled, and came out 0.03 eV above the valence-band top and 1.20 eV below the conduction-band bottom.", "Counting from the valence-band top, the study from r²SCAN+rVV10's energies, in HSE06's gap of 1.3 eV, has (0/−1) shallow, under 0.01 eV from the valence-band top by a hydrogen-like model.", "At a charge of −1, it has 6 S at 2.57 to 2.66 Å, where In had 6 S at 2.60 to 2.68 Å. At a charge of 0, with one unpaired electron, it has 6 S at 2.57 to 2.66 Å, where In had 6 S at 2.60 to 2.68 Å. At a charge of +1, it has 6 S at 2.45 to 2.80 Å, where In had 6 S at 2.60 to 2.68 Å, and lies 0.5 Å off the site, and one S atom has moved 1.7 Å off its site, and two S have formed a bond of 2.06 Å.", "At a charge of 0 a carrier has a wide orbital, which in so small a cell gains up to 0.13 eV too much by exchange with itself, so it may be bound that much less."]}, "run_times": {"this_property": ["Our DFT code, r²SCAN DFPT permittivity and Born charges with their ground state (30 atoms, 36 k-points, further k-points of its own for the field's response): 2.1 min on 16 vCPUs (Intel Xeon).", "Our DFT code, RPA@r²SCAN dielectric matrix at one q-point with its ground state (30 atoms, 4 k-points, 3,188 empty bands, 100 eV screening cutoff): 3.2 min on 16 vCPUs (AMD EPYC).", "Our DFT code, DD-RSH-CAM single point (30 atoms, 36 k-points): 1.8 min on 32 vCPUs (AMD EPYC).", "Our DFT code, r²SCAN single point (30 atoms, 36 k-points): 43 s on 4 vCPUs (Intel Xeon Platinum 8259CL).", "Our DFT code, r²SCAN single point (30 atoms, 72 k-points): 13 s on 16 vCPUs (AMD EPYC).", "Our DFT code, r²SCAN single point with band energies, 2 runs (30 atoms, 36 k-points): 11 s (bands at 4 k-points) and 26 s (bands at 48 k-points) on 16 vCPUs (AMD EPYC).", "Our DFT code, HSE06 single point (30 atoms, 36 k-points): 3.1 min on 32 vCPUs (AMD EPYC).", "Our DFT code, r²SCAN single point with band energies (30 atoms, 36 k-points, bands at 4 k-points): 18 s on 4 vCPUs (AMD EPYC 9R45).", "Our DFT code, r²SCAN DFPT Γ-point phonons, permittivity and Born charges with their ground state (30 atoms, 36 k-points, further k-points of its own for the field's response): 11 s on one H100 GPU.", "pydefect, finite-size charge corrections, 14 runs: 2 to 3 s each on 4 vCPUs, summing to 34 s.", "Its runs, timed or not, include those on the perfect crystal, and the semilocal search for the defect's structures."]}}